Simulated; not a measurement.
{"formula": "Ti2RhPtGa2", "space_group": "P-6m2", "property": "electric field gradients and quadrupole couplings", "method": {"name": "r²SCAN", "program": "dft", "known_error": "These runs use the DFT code's usual PAW data, as the ground state did."}, "notes": ["The gradients are for atoms at rest. Vzz is the tensor's principal value of largest size. A coupling is the size of eQVzz/h, for the isotope's tabulated quadrupole moment Q (Stone, IAEA, INDC(NDS)-0833, 2021). A site's number counts its element's sites in the structure's order.", "Spin–orbit coupling is left out, which can move the gradients at and beside Pt. In our tests it moved some heavy elements' by next to nothing, and Bi's in Bi₂Se₃ by over half.", "We haven't compared a gradient at Pt with measurement, so the known error doesn't cover it.", "The gradients are those of the magnetic state, whose order, uneven filling of the orbitals or slight distortion can give a site a gradient or an asymmetry that the structure's symmetry forbids. Where it makes a site's atoms differ, the largest is given. An NQR line leaves out the hyperfine field of that order, which would split it."], "caution": "Some of these results are doubtful; see the notes after them.", "values": {"sites": {"Ti": {"Vzz_1e21_V_per_m2": -2.36, "asymmetry": 0.01, "isotope": "49Ti", "quadrupole_coupling_size_MHz": 14.1, "highest_NQR_line_MHz": 3.01}, "Rh": {"Vzz_1e21_V_per_m2": 10.7, "asymmetry": 0.01}, "Pt": {"Vzz_1e21_V_per_m2": 26.4, "asymmetry": 0.01, "Vzz_axis": "along c (towards a neighbouring Ga)"}, "Ga1": {"Vzz_1e21_V_per_m2": 7.01, "asymmetry": 0.02, "isotope": "69Ga", "quadrupole_coupling_size_MHz": 29.0, "highest_NQR_line_MHz": 14.5}, "Ga2": {"Vzz_1e21_V_per_m2": 10.8, "asymmetry": 0.0, "isotope": "69Ga", "quadrupole_coupling_size_MHz": 44.7, "highest_NQR_line_MHz": 22.3}}}, "structure": {"cell": {"a": 4.365, "c": 5.439}, "sites": [["Ti", "2g", 0, 0, 0.2388], ["Rh", "1c", "1/3", "2/3", 0], ["Pt", "1f", "2/3", "1/3", 0.5], ["Ga", "1d", "1/3", "2/3", 0.5], ["Ga", "1e", "2/3", "1/3", 0]], "relaxed_in": "r²SCAN", "starting_structure": "a calculated one from the Open Quantum Materials Database"}, "ground_state": {"method": "r²SCAN", "program": "dft", "energy_above_hull_meV_per_atom": 27, "magnetic_order": "antiferromagnetic"}, "notes_on_the_results": {"notes": ["By Löwdin's projections in the DFT code, Pt's d orbitals hold 8.95 electrons, and dxy + dx²−y² − (dxz + dyz)/2 − dz² is −0.05, with z along the axis of Vzz. These counts move charge from anions to cations, so they compare only between sites with like neighbours, and to about 0.03 electron. A positive imbalance makes Vzz more positive, but uneven p orbitals, which aren't counted, often outweigh it.", "The gradient at Pt is what is left of large parts that cancel.", "At Ti, Rh, Ga1 and Ga2, a coarser mesh of k-points may change the gradient by up to a quarter, or by 0.04 × 10²¹ V/m² where it is small.", "The remaining notes are on the crystal's structure and ground state.", "Only some starts reach its moments, and DFT often gives such a metal moments that the real one lacks, so this one's may not be real."]}, "run_times": {"this_property": ["r²SCAN single point with electric field gradients (12 atoms, 1,080 k-points, spin-polarised): 98 s on 16 vCPUs (Intel Xeon).", "r²SCAN single point with electric field gradients on a coarser k-mesh as a check (12 atoms, 540 k-points, spin-polarised): 3.1 min on 4 vCPUs (Intel Xeon).", "r²SCAN single point (12 atoms, 864 k-points, spin-polarised): 83 s on 16 vCPUs (AMD EPYC).", "Together these used 61 vCPU-minutes."]}}